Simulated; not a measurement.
{"title": "On ZnF₂(110), one Zn atom takes 2 HCOO in exchange for the surface's halide", "sort": "ligand exchange", "process": "A model of a step in thermal atomic layer etching. Materials and reagents are varied systematically, so this pair needn't be a known or workable etch.", "surface": "ZnF₂(110). The reacting atom is one of the top Zn atoms, chosen for its low coordination. It starts with 5 F as neighbours, of which no F is terminal.", "notation": "Each energy is that of its equation's right side less the left, so it's negative where energy is released. What isn't in square brackets is a gas.", "series": [{"series": "On fluorides and fluorinated surfaces, a metal atom takes 2 HCOO in exchange for the surface's halide", "what_changes": "the surface", "here": "ZnF₂(110)"}, {"series": "On the (110) face of a rutile difluoride, a metal atom takes 2 HCOO in exchange for the surface's halide", "what_changes": "the compound", "here": "ZnF₂"}, {"series": "On ZnF₂(110), one Zn atom takes 2 of an anionic ligand in exchange for the surface's halide", "what_changes": "the ligand", "here": "HCOO"}, {"series": "On ZnF₂(110), one Zn atom takes one HCOO after another", "what_changes": "their number", "here": 2}, {"series": "On fluorides and fluorinated surfaces, a metal atom takes as many HCOO as its valence", "what_changes": "the surface", "here": "ZnF₂(110)"}], "method": {"slab": "The slab was cut from the crystal, at r²SCAN+rVV10's lattice, as a stoichiometric and nonpolar one whose ending the learned potential PET-MAD chose. Both its sides were relaxed in r²SCAN+rVV10 before its lowest atoms were held. For this record DFT relaxed all but the 40 held atoms of the slab's 144 (Zn₄₈F₉₆), in a periodic cell of 13.24 by 14.13 Å at 62° (1.65 nm²) that is 30 Å high.", "dft": "Plane-wave PAW DFT in our DFT code, with a cutoff of 570 eV (around which the plane waves fade out), the Γ point alone, Gaussian smearing of 0.02 eV and a dipole correction. Each gas is one molecule in a box, at the same cutoff. Structures were converged on r²SCAN+rVV10's own forces, to 0.03 eV/Å unless a doubt says otherwise, by our optimiser, in which a learned potential only chooses the next point. Each energy is then a single point with a search for lower electronic states, magnetic ones included. The values in HSE06-D3(BJ), rev-vdW-DF2, RPBE and ωB97M-V are such single points on r²SCAN+rVV10's structures, and not those methods' own minima or saddles. RPBE has no dispersion term, so can put a state that dispersion binds, as it does a large adsorbed molecule, far too high.", "search": "Each changed surface was searched with the potential PET-MAD-S 1.6, learned from r²SCAN without spin, with D3(BJ) added, in 144 to 624 relaxations from random starts, short hot dynamics, ligands placed anew and hops of anions. Only forms in which every ligand is whole and bonded to the reacting atom, and no other metal atom has moved by over 1.6 Å, were counted. Those counts include a deeper search, from new starts and with more moves of anions, for the surface with 2 HCOO on its Zn atom and 2 F fewer and the surface without its Zn atom and 2 F. The vacancy was also searched without the limit on moves. Molecules' shapes and spins were searched with the learned potential OrbMol-v2. DFT relaxed the lowest one or few of each, and its own lowest is given. A lower form may exist.", "crystal": "The bulk crystal is ZnF₂ in the space group P4_2/mnm, relaxed in r²SCAN+rVV10, with a 5×5×7 mesh of k-points."}, "known_errors": ["This sort missed our check against the temperatures at which chlorosilanes and TiCl₄ begin to etch fluoride powders, which tests only an order. Over 17 cases, the energy of an atom's whole removal from one flat face in r²SCAN+rVV10 put 28 of 38 like pairs (74%) in the measured order, where the mark was 75% and chance gives 50%. Those cases rest on seven slabs, and no other ligand or sort of surface was tested.", "A search with twice the effort and another seed led DFT to a form of one of the changed surfaces over 0.1 eV lower in 11 of 46 repeated cases (by up to 1.33 eV). Those repeats were made without any deeper search. On halides, slabs with 1.5 to 2.1 times the atoms changed 12 cases' energies by 0.076 eV on average (2.1% of their mean size), and by at most 0.22. VASP, on the same structures and where it found the same total moments, changed 26 cases' energies by 0.035 eV on average (1.3% of their mean size), and by at most 0.18. A finer k-mesh changed 24 cases' energies by 0.007 eV on average (0.2% of their mean size), and by at most 0.08.", "With two or more ligands on the atom, one search alone can miss a far lower form. ", "Molecules and crystals passed our check of the changes between like cases, against measured or tabulated enthalpies, which include the vibrations that these energies lack. r²SCAN+rVV10's mean errors, with their shares of the enthalpies' mean size, were 0.17 eV (5%) for 19 sublimations of halides, 0.10 eV (9%) for 13 gaseous dimers and adducts, 0.31 eV (33%) for 9 gas reactions that each exchange two to four F for Cl (half of it from InF₃ alone) and 0.33 eV (35%) for 4 reactions that form gaseous acetylacetonates. In the first two groups its values mostly lie above the enthalpies. On r²SCAN+rVV10's structures the four shares were 4, 8, 50 and 52% in HSE06-D3(BJ); 11, 10, 39 and 46% in rev-vdW-DF2; 43, 42, 41 and 53% in RPBE; 4, 5, 35 and 24% in ωB97M-V.", "Energies are electronic ones, extrapolated to no smearing, with no zero-point, thermal or entropy terms and no spin–orbit coupling. They hold for this slab and coverage, and the slab's size wasn't varied for this case.", "These are differences between minima. No barrier was calculated, nor any decomposition of the ligands, and each gas is the one written molecule, though some would condense or form larger ones."], "values": [{"quantity": "energy to take up the last ligand from its acid", "definition": "[the surface with 1 HCOO on its Zn atom and 1 F fewer] + HCOOH → [the surface with 2 HCOO on its Zn atom and 2 F fewer] + HF", "eV": {"r²SCAN+rVV10": -0.17, "HSE06-D3(BJ)": -0.06, "rev-vdW-DF2": -0.04, "RPBE": 0.55, "ωB97M-V": -0.16}, "agreement": "The 4 methods with dispersion agree on the sign, and span 0.13 eV, or 76% of r²SCAN+rVV10's value. RPBE, without dispersion, has the opposite sign to r²SCAN+rVV10."}, {"quantity": "energy for the atom to leave with its ligands", "definition": "[the surface with 2 HCOO on its Zn atom and 2 F fewer] → [the surface without its Zn atom and 2 F] + Zn(HCOO)₂", "eV": {"r²SCAN+rVV10": 4.29, "HSE06-D3(BJ)": 3.68, "rev-vdW-DF2": 3.28, "RPBE": 1.12, "ωB97M-V": 4.12}, "agreement": "The 4 methods with dispersion agree on the sign, and span 1.01 eV, or 24% of r²SCAN+rVV10's value. RPBE, without dispersion, has the same sign as r²SCAN+rVV10."}, {"quantity": "energy for the atom to leave as its plain halide", "definition": "[the starting surface] → [the surface without its Zn atom and 2 F] + ZnF₂", "eV": {"r²SCAN+rVV10": 4.03, "HSE06-D3(BJ)": 3.59, "rev-vdW-DF2": 3.09, "RPBE": 1.83, "ωB97M-V": 3.85}, "agreement": "The 4 methods with dispersion agree on the sign, and span 0.94 eV, or 23% of r²SCAN+rVV10's value. RPBE, without dispersion, has the same sign as r²SCAN+rVV10."}, {"quantity": "energy of the whole removal from this site", "definition": "[the starting surface] + 2 HCOOH → [the surface without its Zn atom and 2 F] + Zn(HCOO)₂ + 2 HF", "eV": {"r²SCAN+rVV10": 3.51, "HSE06-D3(BJ)": 3.08, "rev-vdW-DF2": 2.75, "RPBE": 1.66, "ωB97M-V": 3.34}, "agreement": "The 4 methods with dispersion agree on the sign, and span 0.76 eV, or 22% of r²SCAN+rVV10's value. RPBE, without dispersion, has the same sign as r²SCAN+rVV10."}, {"quantity": "energy of the vacancy's healing", "definition": "[the surface without its Zn atom and 2 F] → [the surface without its Zn atom and 2 F, with its other metal atoms free to change sites]", "eV": {"HSE06-D3(BJ)": -0.65, "rev-vdW-DF2": -0.64, "RPBE": -0.57, "ωB97M-V": -0.68}}, {"quantity": "energy of the whole removal from the bulk crystal", "definition": "[one Zn atom's share of the bulk crystal] + 2 HCOOH → Zn(HCOO)₂ + 2 HF", "eV": {"r²SCAN+rVV10": 2.33, "HSE06-D3(BJ)": 2.07, "rev-vdW-DF2": 1.83, "RPBE": 1.1, "ωB97M-V": 2.21}, "agreement": "The 4 methods with dispersion agree on the sign, and span 0.50 eV, or 21% of r²SCAN+rVV10's value. RPBE, without dispersion, has the same sign as r²SCAN+rVV10."}], "notes": ["In the search for the surface with 2 HCOO on its Zn atom and 2 F fewer, the learned potential met a form 0.25 eV below its own lowest, in which a ligand was no longer bonded to the reacting atom, and which DFT didn't calculate. That form was passed over, so the state may be metastable.", "The energies of leaving and removal are to the vacancy at the atom's own site. Adding the energy of healing gives them once its neighbours have moved."], "states": {"about": "All of these are r²SCAN+rVV10's, unless a key names another method. An atom's number is its place in the cell, and a bonded neighbour is any atom within about 1.3 times the sum of the covalent radii. A slab's gap and edges are those of the whole thin slab at its k-points, surface states and underside included, so they aren't the material's own. Where a molecule has no bound empty level, its LUMO is a state of its box. The dipole is the whole cell's, and is positive where its positive end is on top. Numbers differ from state to state. Positions are those of the reacting atom, its ligands and their bonded neighbours, or of the atoms around a vacancy, with the vacuum along +z.", "each": [{"state": "the starting surface", "formula": "Zn₄₈F₉₆", "bonded_neighbours_Å": {"Zn43": "F87 1.96, F100 2.00, F120 2.00, F97 2.00, F123 2.00"}, "bonds_that_tie_it_to_the_surface_Å": {"Zn43": [1.96, 2.0, 2.0, 2.0, 2.0]}, "bader_charges_e": {"Zn43": 1.52}, "gap_eV": {"r²SCAN+rVV10": 3.79, "HSE06-D3(BJ)": 5.55}, "band_edges_from_the_vacuum_eV": {"r²SCAN+rVV10": {"highest_filled": -8.34, "lowest_empty": -4.55}, "HSE06-D3(BJ)": {"highest_filled": -9.63, "lowest_empty": -4.08}}, "dipole_e_Å": -0.05, "positions_Å": "Zn43 9.98 6.24 13.81; F87 9.83 6.24 11.85; F97 11.22 4.68 13.87; F100 11.22 7.80 13.88; F120 8.77 4.68 14.12; F123 8.77 7.80 14.12"}, {"state": "the surface with 1 HCOO on its Zn atom and 1 F fewer", "formula": "Zn₄₈CHO₂F₉₅", "other_starts_relaxed_by_dft_lie_higher_by_eV": [0.1, 0.41, 0.49], "bonded_neighbours_Å": {"Zn43": "O144 1.99, F87 2.04, F120 2.05, F123 2.05, F97 2.10, F100 2.10"}, "bonds_that_tie_it_to_the_surface_Å": {"Zn43": [2.04, 2.05, 2.05, 2.1, 2.1]}, "ligands'_bonds_to_metal_atoms_Å": ["HCOO: O144–Zn43 1.99, O146–Zn22 2.09, O146–Zn24 2.10"], "rise_from_its_starting_place_Å": 0.15, "bader_charges_e": {"Zn43": 1.51, "O144": -1.23, "O146": -1.28}, "gap_eV": {"r²SCAN+rVV10": 3.82, "HSE06-D3(BJ)": 5.5}, "dipole_e_Å": 0.26}, {"state": "the surface with 2 HCOO on its Zn atom and 2 F fewer", "formula": "Zn₄₈C₂H₂O₄F₉₄", "other_starts_relaxed_by_dft_lie_higher_by_eV": [0.13, 0.38, 0.39], "bonded_neighbours_Å": {"Zn43": "O149 2.02, O143 2.10, F87 2.02, F119 2.06, F96 2.07, F99 2.07"}, "bonds_that_tie_it_to_the_surface_Å": {"Zn43": [2.02, 2.06, 2.07, 2.07]}, "ligands'_bonds_to_metal_atoms_Å": ["HCOO: O143–Zn38 2.12, O143–Zn43 2.10, O143–Zn44 2.30, O145–Zn44 2.04", "HCOO: O147–Zn22 2.09, O147–Zn24 2.11, O149–Zn43 2.02"], "rise_from_its_starting_place_Å": 0.12, "bader_charges_e": {"Zn43": 1.5, "O143": -1.27, "O145": -1.2, "O147": -1.28, "O149": -1.24, "sum over the ligands": -1.36}, "gap_eV": {"r²SCAN+rVV10": 3.85, "HSE06-D3(BJ)": 5.52}, "band_edges_from_the_vacuum_eV": {"r²SCAN+rVV10": {"highest_filled": -7.95, "lowest_empty": -4.1}, "HSE06-D3(BJ)": {"highest_filled": -9.14, "lowest_empty": -3.62}}, "dipole_e_Å": 0.35, "positions_Å": "Zn22 13.29 4.63 13.86; Zn24 13.30 7.83 13.84; Zn38 6.67 7.77 13.93; Zn43 10.11 6.19 13.92; Zn44 10.16 9.45 13.89; F87 9.79 6.23 11.93; F96 11.28 4.53 13.57; F99 11.30 7.84 13.53; F119 8.79 4.63 14.13; O143 8.74 7.71 14.40; C144 8.92 8.15 15.63; O145 9.72 9.07 15.84; H146 8.34 7.68 16.43; O147 13.02 6.23 15.19; C148 12.07 6.23 16.05; O149 10.86 6.16 15.80; H150 12.37 6.30 17.10"}, {"state": "HCOOH", "formula": "CH₂O₂", "bonded_neighbours_Å": {"H1": "O2 0.97"}, "bader_charges_e": {"H1": 0.59, "O4": -1.21}}, {"state": "HF", "formula": "HF", "bonded_neighbours_Å": {"H1": "F2 0.92"}, "bader_charges_e": {"H1": 0.72, "F2": -0.72}}, {"state": "the surface without its Zn atom and 2 F", "formula": "Zn₄₇F₉₄", "other_starts_relaxed_by_dft_lie_higher_by_eV": [0.1, 0.11], "bonded_neighbours_Å": {"F86": "Zn15 1.92, Zn17 1.93", "F96": "Zn42 1.90, Zn22 1.92", "F99": "Zn24 1.90, Zn43 1.91", "F119": "Zn42 1.91, Zn36 1.92", "Zn43": "F128 1.88, F99 1.91, F90 1.99, F124 2.08, F102 2.10", "Zn36": "F131 1.91, F119 1.92, F121 1.96, F118 2.06, F120 2.14", "Zn38": "F128 1.93, F132 1.93, F131 1.95, F123 2.15, F122 2.17, F121 2.22", "Zn22": "F127 1.92, F96 1.92, F97 1.97, F94 2.00, F95 2.18"}, "gap_eV": {"r²SCAN+rVV10": 3.79, "HSE06-D3(BJ)": 5.56}, "dipole_e_Å": 0.13, "positions_Å": "Zn22 13.20 4.50 13.74; Zn36 6.74 4.86 13.82; Zn38 6.72 7.88 14.09; Zn43 10.00 9.27 13.84; F86 9.79 6.23 11.87; F96 11.29 4.52 13.95; F99 11.41 7.98 13.91; F119 8.34 4.06 14.52"}, {"state": "Zn(HCOO)₂", "formula": "ZnC₂H₂O₄", "bonded_neighbours_Å": {"Zn1": "O8 2.02, O4 2.02, O6 2.02, O2 2.02, C3 2.31, C7 2.31"}, "bader_charges_e": {"Zn1": 1.33, "O2": -1.22, "O4": -1.22, "O6": -1.22, "O8": -1.22}, "homo_lumo_gap_eV": {"r²SCAN+rVV10": 6.13, "HSE06-D3(BJ)": 7.55}, "positions_Å": "Zn1 9.50 7.94 8.17; O2 10.70 7.51 6.61; C3 11.66 7.86 7.35; O4 11.46 8.25 8.53; H5 12.68 7.82 6.95; O6 8.02 6.97 9.14; C7 7.34 8.02 9.00; O8 7.82 9.03 8.42; H9 6.32 8.06 9.39"}, {"state": "ZnF₂", "formula": "ZnF₂", "bonded_neighbours_Å": {"Zn1": "F3 1.71, F2 1.71"}, "bader_charges_e": {"Zn1": 1.36, "F3": -0.68}}, {"state": "the surface without its Zn atom and 2 F, with its other metal atoms free to change sites", "formula": "Zn₄₇F₉₄", "other_starts_relaxed_by_dft_lie_higher_by_eV": [0.11], "bonded_neighbours_Å": {"Zn38": "F122 1.93, F86 1.97, F96 2.01, F120 2.03, F131 2.03", "F86": "Zn38 1.97, Zn15 2.03, Zn17 2.03", "F96": "Zn42 1.98, Zn38 2.01, Zn22 2.12", "F120": "Zn24 2.03, Zn43 2.03, Zn38 2.03", "Zn43": "F122 1.93, F90 1.97, F101 2.01, F120 2.03, F123 2.03", "Zn42": "F82 1.96, F96 1.98, F115 2.00, F93 2.01, F131 2.02", "Zn24": "F128 1.94, F127 1.94, F120 2.03, F98 2.03, F99 2.14, F97 2.14", "Zn36": "F119 1.88, F130 1.91, F117 2.01, F118 2.07, F131 2.07"}, "gap_eV": {"r²SCAN+rVV10": 3.79, "HSE06-D3(BJ)": 5.55}, "dipole_e_Å": 0.3}]}, "run_times": ["r²SCAN+rVV10 relaxation in our DFT code, with the learned potential PET-MAD choosing the steps, 14 runs (141 to 150 atoms): 34 to 155 s each on 16 vCPUs (AMD EPYC, Intel Xeon).", "r²SCAN+rVV10 single point in our DFT code, with a search for lower electronic states, 14 runs (141 to 150 atoms): 64 to 350 s each on 16 vCPUs (AMD EPYC, Intel Xeon).", "search for low forms with the learned potential PET-MAD and D3(BJ), 6 runs (141 to 150 atoms): 1,285 to 4,785 s each on 16 vCPUs (AMD EPYC, Intel Xeon).", "search for low forms with the learned potential PET-MAD and D3(BJ), 2 runs (141 to 144 atoms): 1,988 to 2,667 s each on 32 vCPUs (AMD EPYC, Intel Xeon).", "rev-vdW-DF2 single point in our DFT code, with a search for lower electronic states, 5 runs (141 to 150 atoms): 45 to 177 s each on 16 vCPUs (AMD EPYC, Intel Xeon).", "RPBE single point in our DFT code, with a search for lower electronic states, 5 runs (141 to 150 atoms): 33 to 79 s each on 16 vCPUs (AMD EPYC, Intel Xeon).", "HSE06-D3(BJ) single point in our DFT code, with a search for lower electronic states, 2 runs (141 to 144 atoms): 16 to 18 s each on one H200.", "ωB97M-V single point in our DFT code, with a search for lower electronic states, 2 runs (141 to 144 atoms): 42 to 44 s each on one H200.", "HSE06-D3(BJ) single point in our DFT code, with a search for lower electronic states, 2 runs (147 to 150 atoms): 381 to 609 s each on 16 vCPUs (AMD EPYC 9R45, Intel Xeon).", "ωB97M-V single point in our DFT code, with a search for lower electronic states, 2 runs (147 to 150 atoms): 2,067 to 2,114 s each on 16 vCPUs (AMD EPYC, Intel Xeon).", "search for a molecule's low forms with the learned potential OrbMol-v2, 4 runs (2 to 9 atoms): 10 to 30 s each on 8 vCPUs (AMD EPYC).", "r²SCAN+rVV10 relaxation of a molecule in our DFT code, with the learned potential OrbMol-v2 choosing the steps, 4 runs (2 to 9 atoms): 12 to 22 s each on 16 vCPUs (AMD EPYC).", "r²SCAN+rVV10 single point of a molecule in our DFT code, with a search for lower electronic states, 4 runs (2 to 9 atoms): 30 to 52 s each on 8 vCPUs (AMD EPYC).", "rev-vdW-DF2 single point of a molecule in our DFT code, with a search for lower electronic states, 4 runs (2 to 9 atoms): 16 to 28 s each on 8 vCPUs (AMD EPYC).", "RPBE single point of a molecule in our DFT code, with a search for lower electronic states, 4 runs (2 to 9 atoms): 9 to 18 s each on 8 vCPUs (AMD EPYC).", "HSE06-D3(BJ) single point of a molecule in our DFT code, with a search for lower electronic states, 3 runs (2 to 5 atoms): 19 to 28 s each on 8 vCPUs (AMD EPYC).", "ωB97M-V single point of a molecule in our DFT code, with a search for lower electronic states, 3 runs (2 to 5 atoms): 60 to 72 s each on 8 vCPUs (AMD EPYC).", "ωB97M-V single point in our DFT code, with a search for lower electronic states (141 atoms): 42 s on one H100.", "HSE06-D3(BJ) single point of a molecule in our DFT code, with a search for lower electronic states (9 atoms): 21 s on one H200.", "ωB97M-V single point of a molecule in our DFT code, with a search for lower electronic states (9 atoms): 25 s on one H100.", "HSE06-D3(BJ) single point in our DFT code, with a search for lower electronic states (141 atoms): 18 s on one H100.", "r²SCAN+rVV10 single point of the bulk crystal in our DFT code, with a search for lower electronic states (6 atoms): 3 s on 16 vCPUs (AMD EPYC).", "rev-vdW-DF2 single point of the bulk crystal in our DFT code, with a search for lower electronic states (6 atoms): 4 s on 16 vCPUs (AMD EPYC).", "RPBE single point of the bulk crystal in our DFT code, with a search for lower electronic states (6 atoms): 3 s on 16 vCPUs (AMD EPYC).", "HSE06-D3(BJ) single point of the bulk crystal in our DFT code, with a search for lower electronic states (6 atoms): 47 s on 16 vCPUs (AMD EPYC).", "ωB97M-V single point of the bulk crystal in our DFT code, with a search for lower electronic states (6 atoms): 15 s on one H200."]}